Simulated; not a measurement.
{"formula": "BaScSi", "space_group": "P4/nmm", "property": "magnetic ordering temperature, exchange couplings and magnons", "method": {"name": "r²SCAN linear response, with a classical Monte Carlo", "program": "The DFT code and UppASD 6.0.2"}, "notes": ["The spins are turned slightly, with all the electrons free to relax, and the energy is mapped on E = −Σ J e·e over pairs of unit vectors, so a positive J favours parallel spins.", "The Curie–Weiss temperature is much rougher than an ordering temperature, and can have the wrong sign where couplings compete.", "A coupling's neighbours are the number of such pairs that an atom of its first site has, on average.", "The remaining notes are on the crystal's structure and ground state.", "r²SCAN can give a metal moments that are too large, or that the real one lacks, and can choose the wrong order."], "caution": "Some of these results are doubtful; see the notes after them.", "structure": {"origin_choice": 2, "cell": {"a": 4.817, "c": 7.583}, "sites": [["Ba", "2c", 0.25, 0.25, 0.3567], ["Sc", "2a", 0.75, 0.25, 0], ["Si", "2c", 0.25, 0.25, 0.8181]], "relaxed_in": "r²SCAN", "starting_structure": "a calculated one from the Alexandria database"}, "values": {"curie_temperature_K": 200, "mean_field_temperature_K": 332, "curie_weiss_temperature_K": 332, "model_keeps_the_order": true, "magnon_bandwidth_meV": 389, "mean_spins_with_what_they_induce_μB": {"Sc": 0.79}, "chief_couplings": [{"pair": "Sc–Sc", "distance_Å": 3.41, "neighbours": 4, "J_meV": 19.5}, {"pair": "Sc–Sc", "distance_Å": 4.82, "neighbours": 4, "J_meV": 3.0}, {"pair": "Sc–Sc", "distance_Å": 6.81, "neighbours": 4, "J_meV": -1.2}, {"pair": "Sc–Sc", "distance_Å": 7.62, "neighbours": 8, "J_meV": -0.8}, {"pair": "Sc–Sc", "distance_Å": 8.31, "neighbours": 8, "J_meV": 0.39}]}, "ground_state": {"method": "r²SCAN", "program": "dft", "energy_above_hull_meV_per_atom": 46, "magnetic_order": "ferromagnetic"}, "notes_on_the_results": {"notes": ["In this calculation it is a metal. The moment on Ba (0.29 μB) counts as induced, and not as a spin. Induced moments are by Hirshfeld's partitioning.", "All of one atom's couplings add up to: Sc +85.9 meV. The model fades them out between 12 and 24 Å, and each sum is of the faded ones, though the chief couplings are given whole.", "In the model this order is stable against every small turn, so no spiral, canting or other order lies lower.", "Moments this small change their size as they turn, which the model leaves out, so the temperatures may be wrong by a factor of two or more.", "The magnons are from linear spin-wave theory without anisotropy, and the stiffness D of ħω = Dq² is 423 meV Å², the geometric mean of three principal values that run from 170 to 680. That is an exchange stiffness A of 1.5 pJ/m. But the long waves depend too much on distant couplings for that to be given as a value. The higher magnons would be broadened by the electrons' spin flips. The model holds these small moments at a fixed size, so its magnons may be far off.", "The response is on a k-mesh of 500 points, with a smearing of 0.1 eV.", "A metal's distant couplings converge slowly. In our test on 142 metals of up to 16 atoms, by the force theorem, a k-mesh 1.5 times as fine, with the couplings faded out by 36 Å, changed the mean-field temperature by a median 1%. It changed those stiffnesses and magnon speeds that we would give as values by a median 3%, and one in ten by over 14%, and it reversed the order's stability against small turns in 9 of the metals."]}, "run_times": {"this_property": ["r²SCAN single point (6 atoms, 96 k-points, spin-polarised, light settings): 8 s on 4 vCPUs (AMD EPYC).", "r²SCAN single point with exchange couplings (6 atoms, 500 k-points, spin-polarised): 12 min on 4 vCPUs (Intel Xeon).", "UppASD, classical Heisenberg Monte Carlo temperature scan with the model's ground state and spin waves (2 spins and 658 couplings per cell, supercells of some thousands of spins): 4.2 min on 2 vCPUs (AMD EPYC).", "Together these used 55 vCPU-minutes."]}}